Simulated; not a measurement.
{"formula": "Rb3Pb2US6", "space_group": "C2/m", "property": "magnetic ground state among collinear orders", "method": {"name": "r²SCAN+rVV10", "program": "dft", "known_error": "On compounds of Ce, Yb and the actinides in our tests, it told rightly whether a magnet has a net moment or is an antiferromagnet in 29 of 41, and gave moments to 30 of 43 that have no magnetic order. Its competing phases and elements may have used any of our builds. Put on one zero, their energies agreed within 0.13 meV per atom in nine of ten, but about one magnetic run in fifty ended in another state."}, "notes": ["The moments are spins alone, and a site's is that within a sphere whose radius is about 0.4 of its atom's shortest bond.", "A label such as S1 counts that element's sites, in the structure's order.", "The values with spin–orbit coupling rest on a further run, with no atom moved and the spins started along c. All the others leave it out. A small change in an actinide's spin doesn't show that the coupling matters little.", "A partly filled 5f shell has several states in r²SCAN, and a calculation can end in one that is up to 0.1 eV per atom above the lowest, with another gap and another ranking of the magnetic orders.", "The moments on uranium are the spins alone, without the orbital moment, which opposes the spin and is usually as large or larger. The real moments on uranium, and their order, may be quite different, or they may vanish.", "r²SCAN puts the filled 5f levels of uranium too high and the empty ones too low, so the real gap may be much wider than r²SCAN's.", "With spin–orbit coupling a gap in r²SCAN+rVV10 is usually too narrow, so it needn't be nearer the real one than the gap without."], "caution": "Some of these results are doubtful; see the notes after them.", "values": {"magnetic_order": "ferromagnetic", "kind_of_order_is_decided_in_this_method": false, "net_moment_μB_per_formula_unit": 1.0, "magnetisation_T": 0.034, "site_moments_μB": {"U": 1.21, "S1": -0.05, "S2": -0.05}, "with_spin_orbit": {"sizes_of_spin_moments_μB": {"U": 1.1}, "net_spin_moment_μB_per_formula_unit": 0.93}, "without_it_on_the_same_k_points": {"sizes_of_spin_moments_μB": {"U": 1.21}, "net_spin_moment_μB_per_formula_unit": 1.0}, "list_of_orders": [{"order": "spins opposed in half of the U–U pairs at 7.31 Å and none at 7.85 Å", "energy_meV_per_magnetic_atom": -0.3}, {"order": "spins opposed in half of the U–U pairs at 7.31 Å and all at 7.85 Å", "energy_meV_per_magnetic_atom": -0.2}, {"order": "spins opposed in all of the U–U pairs at 7.31 Å and all at 7.85 Å", "energy_meV_per_magnetic_atom": -0.2}, {"order": "spins opposed in all of the U–U pairs at 7.31 Å and none at 7.85 Å", "energy_meV_per_magnetic_atom": -0.2}, {"order": "parallel spins", "energy_meV_per_magnetic_atom": 0}]}, "structure": {"cell": {"a": 7.331, "b": 12.644, "c": 7.854, "beta": 107.94}, "sites": [["Rb", "2a", 0, 0, 0], ["Rb", "4g", 0, 0.3224, 0], ["Pb", "4h", 0, 0.1653, 0.5], ["U", "2d", 0, 0.5, 0.5], ["S", "4i", 0.269, 0, 0.702], ["S", "8j", 0.2158, 0.3496, 0.6975]], "relaxed_in": "r²SCAN+rVV10", "starting_structure": "a calculated one from the Alexandria database"}, "ground_state": {"method": "r²SCAN+rVV10", "program": "dft", "energy_above_hull_meV_per_atom": 0}, "notes_on_the_results": {"notes": ["By their coarse meshes of k-points, the list's energies can be several meV off.", "The magnetic order is undecided, since the lowest states are too close to rank with confidence. One of them has opposed spins and no net moment, and the values are for another. The spins lie 7.3 Å or more apart and hardly couple, so they would be paramagnetic at all but the lowest temperatures.", "No state is clearly lower than this one, of those found from seven collinear starts. The list's distances and energies, per U, are from rougher runs with fewer k-points, on the structure relaxed from parallel spins. With the full k-points, and relaxed only where that promised a gain, the best other state lies 0.3 meV per U lower. That is so slight that parallel spins are shown by convention. The gap depends on the order: in r²SCAN+rVV10 and on the same k-points, another state, with opposed spins and no net moment, has a gap that is 0.08 eV wider. The list leaves out further states, from −0.2 up."]}}